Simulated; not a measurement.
{"formula": "LiSi2N3", "space_group": "Cmc2_1", "property": "point defect", "of": {"defect": "P on Si's site"}, "method": {"name": "r²SCAN supercell at one k-point, searched from several starting structures in PBEsol, relaxed in VASP, given its energies by single points in our DFT code, corrected for its size, and set against HSE06's band edges", "program": "VASP 6.6.1 for the supercells' structures, with our DFT code for their energies, our DFT code for the band edges and the permittivity, and pydefect 0.10.1 for the correction", "known_error": "Twenty donors' levels were 0.15 eV from measured ones on average, but the seven deeper than 0.1 eV were 0.4 off and the worst 1.4; formation energies were 0.5 eV off for Schottky and Frenkel pairs, nearly all in halides, and a like calculation of neutral oxygen vacancies was 0.8 eV off. All those tests but the oxygen vacancies' had VASP's energies for the supercells, and not our DFT code's. The cells weren't relaxed again in our DFT code, which would usually change the energies only slightly. A capture's relaxation and emission peak are more sensitive to that."}, "notes": ["Charges from +1 to −3 were calculated, in a supercell of 96 atoms whose images lie 10.6 Å apart. There, at one mean-value k-point, away from Γ, VASP relaxed 20 defect structures with PBEsol, and then, with r²SCAN, the best at each charge that the defect held. A relaxation stops, often at its first step in the second functional, once it is predicted to gain under 4 meV more in the first or 8 meV in the second, and that gain is counted. One that runs out of steps may have up to 50 meV left. The size correction (after Kumagai and Oba) uses a static permittivity of 7.7 to 9.5 by axis.", "The remaining notes are on the crystal's structure and ground state.", "The gap in r²SCAN is typically 20 to 30% too narrow, by our tests."], "caution": "Some of these results are doubtful; see the notes after them.", "structure": {"cell": {"a": 9.206, "b": 5.286, "c": 4.778}, "sites": [["Li", "4a", 0, 0.159, 0], ["Si", "8b", 0.1658, 0.3366, 0.4875], ["N", "4a", 0, 0.2255, 0.5666], ["N", "8b", 0.1981, 0.3606, 0.126]], "relaxed_in": "r²SCAN", "starting_structure": "a calculated one from the Materials Project"}, "values": {"host_band_gap_eV": 6.51, "stable_charges": [1, -1, -3], "further_charges_may_be_stable": true, "transition_levels": [{"charges": "+1/-1", "above_valence_band_eV": 4.68, "below_conduction_band_eV": 1.83}, {"charges": "-1/-3", "above_valence_band_eV": 5.55, "below_conduction_band_eV": 0.96}], "formation_energy_with_fermi_level_at_valence_band_top_eV": {"+1": -2.06, "0": 3.18, "-1": 7.29, "-2": 12.89, "-3": 18.4}, "formation_energy_with_fermi_level_in_mid_gap_eV": 1.19, "growth_for_these_energies": {"favours_the_defect": "most", "chemical_potentials_from_elements_at_0_K_eV": {"P": -0.01, "Si": -1.47}, "in_equilibrium_with": ["solid Si₃N₄ from the Materials Project", "solid LiP₁₀ (structure by analogy)", "solid LiPN₂ from the Materials Project"]}, "capture_of_a_carrier": {"charge_before": -3, "captures": "hole", "zero_phonon_line_eV": 5.5, "relaxation_energy_eV": 1.46, "mean_phonon_energy_meV": 67, "huang_rhys_factor": 21.7, "classical_barrier_to_nonradiative_capture_eV": 2.8, "emission_peak_if_radiative_eV": 4.04, "emission_width_at_300_K_eV": 0.79}}, "ground_state": {"method": "r²SCAN", "program": "our DFT code", "energy_above_hull_meV_per_atom": 0, "magnetic_order": "none"}, "notes_on_the_results": {"notes": ["Aligned by the mean electrostatic potential, HSE06's valence-band top lies 0.67 eV below r²SCAN's, and its conduction-band bottom 0.09 eV above r²SCAN's, whose gap is 5.75 eV with the supercell's settings. Unless it is said below, a deep level stays put while those edges move, so its depth changes by that edge's shift.", "The formation energies and levels are from single points in our DFT code with r²SCAN, at the same k-point, on the structures that VASP relaxed: the perfect cell's and the defect's at charges of +1, 0, −1, −2 and −3. The elements' energies are our DFT code's too, as the chemical potentials are. The structures, the spins, the orbitals that decide which states count and the relaxation that follows a capture are VASP's. So are r²SCAN's own gap and band edges above, and the energy by which the perfect crystal traps a carrier, which therefore compares only roughly with the energies here.", "The level (+1/−1) takes more than one electron at once (negative U), and there the charge 0 lies 0.56 eV higher. The level (−1/−3) takes more than one electron at once, but there the charge −2 lies 0.05 eV higher, so near that a negative U isn't shown.", "At a charge of +1, it has 4 N at 1.60 to 1.68 Å, where Si had 4 N at 1.68 to 1.76 Å. At a charge of −1, it has 3 N at 1.67 to 1.75 Å, where Si had 4 N at 1.68 to 1.76 Å (of which 1 N is now 2.70 Å away), and one N atom has moved 1.0 Å away from the defect's site. At a charge of −3, it has 2 N at 1.74 Å, where Si had 4 N at 1.68 to 1.76 Å (of which 2 N are now 2.66 to 2.83 Å away), and lies 0.9 Å off the site, and one N atom has moved 1.0 Å away from the defect's site.", "At a charge of −3 the defect can capture a hole from the valence-band top, which frees 5.50 eV. The atoms then move, by 3.9 amu^½ Å in mass-weighted distance, and give 1.46 eV to phonons, so the emission peaks at 4.04 eV. Of that relaxation, 0.27 eV is the correction for the cell's size, mostly for the ions' polarisation beyond it. The motion and its forces are only those within the cell. By the forces that set off that motion, the phonons' mean energy is 67 meV, and so the Huang–Rhys factor is 22. That makes the band 0.74 eV wide at half its height in the cold, and 0.79 eV at 300 K. The two states' parabolas cross 2.8 eV up, which is the classical barrier to capture without light. Any error in HSE06's gap passes into these energies. This capture is at the level (−2/−3), 5.50 eV above the valence-band top and 1.00 eV below the conduction-band bottom. That isn't among the levels above, since the state at a charge of −2 misses being stable by 0.05 eV where it comes nearest. In that state, with one unpaired electron and 68% of the atoms' spin on one P and one N, it has 2 N at 1.70 Å, where Si had 4 N at 1.68 to 1.76 Å (of which 2 N are now 2.30 to 2.49 Å away), and lies 0.5 Å off the site, and one N atom has moved 1.0 Å away from the defect's site. Stiff modes rule the phonons' mean energy, so the Huang–Rhys factor is a lower bound. The hole is taken from its band's edge, though by this method it first traps itself in this crystal, by 0.36 eV, which would lower the zero-phonon line by as much. In our tests in GaN, this method's emission peaks were 0.15 to 0.9 eV too low.", "N₂ is taken as no richer than at 1000 K and 1 bar, and all else is at 0 K. With the Fermi level less than 2.06 eV above the valence-band top, or less than 0.37 eV below the conduction-band bottom, its energy is below zero, so it would form until it had pushed the Fermi level back.", "The size correction reaches 1.9 eV, so the energy at a charge of −3 is less sure. Only the nearest neighbours are listed, so longer bonds may be left out. HSE06 often makes so wide a gap too narrow, by a few tenths of an eV or, in the widest, by over 2 eV, so levels may lie further from one edge or both than is given, and one just inside the true gap may be missed. The edges' error also passes into the formation energies of charged states, and of those with a shallow or localised carrier."]}, "run_times": {"this_property": ["Our DFT code, r²SCAN single point (12 atoms, 96 k-points): 4 s on 4 vCPUs (Intel Xeon 6975P-C).", "Our DFT code, HSE06 single point with band energies (12 atoms, 48 k-points, bands at 6 k-points): 32 s on 16 vCPUs (AMD EPYC).", "Our DFT code, r²SCAN single point with band energies (12 atoms, 216 k-points, bands at 4 k-points): 13 s on 4 vCPUs (Intel Xeon).", "Our DFT code, r²SCAN DFPT Γ-point phonons, permittivity and Born charges with their ground state (12 atoms, 96 k-points, further k-points of its own for the field's response): 46 s on 4 vCPUs (Intel Xeon 6975P-C).", "pydefect, finite-size charge corrections, 23 runs: 2 to 3 s each on 4 vCPUs, summing to 55 s.", "Our DFT code, r²SCAN single point, 6 runs (96 atoms, 1 k-point): from 29 s to 85 s (spin-polarised) on 4 vCPUs (Intel Xeon), summing to 4.9 min.", "Its runs, timed or not, include those on the perfect crystal, and any on an element, but not those behind its hull of competing phases."]}}